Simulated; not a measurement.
{"property": "formation energy and charge levels of a defect in a 2D semiconductor or insulator", "host": "monolayer WSi₂N₄ (MoSi₂N₄ type (α₁))", "formula": "WSi2N4", "defect": "Si on an outer site of N", "symbol": "Si_N", "series": ["Atoms on an outer site of N, in monolayer WSi₂N₄, with what is put in changing", "Monolayers with Si on the site of an anion, with the host changing"], "method": "Plane-wave PAW DFT in our DFT code, on a free-standing monolayer that repeats only in its plane, with no symmetry and no vibrations. r²SCAN+rVV10 made 62 rough relaxations in a cell of 112 sites at one k-point, from different sites, remade bonds, random moves and net spins, and from the lowest neutral shapes among 120 relaxations in the learned potential PET-MAD and in another. r²SCAN+rVV10 relaxed the lowest few at each charge in the main cell of 252 sites at Γ, and HSE06, which has no dispersion here, relaxed the lowest few of those, and each charge's shape at the next. r²SCAN+rVV10 also tried HSE06's lowest. rev-vdW-DF2 relaxed only r²SCAN+rVV10's lowest, or failing that HSE06's. Each of these three functionals has its own lattice, which is held. Forces were brought under 0.025 eV/Å. The charges from −2 to +2 were tried. The screened hybrid is a single point on HSE06's structure. It is r²SCAN with a share of exact exchange that follows the sheet's calculated screening, from 11% at short range to 100% at long range. Spin–orbit coupling is only in the values that name it, which are single points with any moment along the normal. Each listed charge's lowest state in the main cell was tested by our DFT code's search for lower electronic states. A charged cell is corrected to a lone defect by our own form of the dielectric-slab correction (after Komsa and others, Phys. Rev. X 4, 031044), with r²SCAN+rVV10's static polarisabilities and the far atoms' potentials.", "lab_check_and_known_error": "This kind missed its lab check for levels, sites and ionisation energies, and passed it for the type of doping. The levels were measured by tunnelling in Mo and W dichalcogenides on substrates, while these sheets are free, and are themselves uncertain by 0.1 to 0.35 eV. With spin–orbit shifts added, HSE06's one-electron levels missed 21 measured depths by 0.30 eV on average (14% of the gap, against a mark of 10%), mostly by being shallower, and ordered 87% of clearly different pairs rightly. Its charge transition levels missed 12 by 0.29 eV (15%), the screened hybrid's by 0.27 (14%), and both ordered only 55% rightly. HSE06 had the measured type of doping in 24 of 26 cases, and the site, shape or spin in 10 of 14, some of them measured on thicker crystals, and two hosts' ionisation energies missed by 3% on average. Before doubtful measurements were set aside those were 25 of 29, 10 of 15 and, for three hosts, 6%. No formation energy was checked against a measurement. In r²SCAN+rVV10, and mostly in Mo and W dichalcogenides, a cell about twice as large moved formation energies and levels by 0.02 eV on average (under 1% of the mean energy or gap), though a shallow carrier's can move by 0.2. In that functional VASP repeated 49 formation energies to 0.02 eV on average (0.7% of their mean size), and 99 levels to under 0.01 eV (0.3% of the gap). In 59 cases from across this kind, a search with three times the starts found an HSE06 state that was over 0.1 eV lower (4% of a typical gap) at 10 of 195 charges, by up to 0.85 eV, though at none in a Mo or W dichalcogenide.", "definitions": "A defect counts as named while its guests stay near their sites and no other atom leaves its own by most of a bond. Other defects of the same atoms, such as swaps, weren't searched in full. Charge transition levels are thermodynamic, between the lowest shapes and spins found at each charge, and include the weakly screened energy of charging a sheet in vacuum. Of the band gaps, only the screened hybrid's and G₀W₀'s have that energy too, so a level just beyond another method's edge (a negative depth) can be inside a free sheet's gap. The screened hybrid's depths can be a few tenths of an eV too large, as its gap is mostly wider than G₀W₀'s and lacks spin–orbit coupling. A substrate or a dielectric would narrow the gap, and make donors and acceptors shallower. A carrier spreads over the cell if its mean weight on the outer half of the atoms is over 60% of that on all. A charge that is only such a carrier isn't counted, and a method that doesn't hold a charge has no value for its levels. A defect that is positive at mid-gap acts as a donor, and one that is negative as an acceptor, while a neutral one may still be a deep trap. There two charges are given where a level lies within 0.1 eV, and a neutral defect's spread carrier counts as given up. The screening length is 2π times the in-plane polarisability. One-electron levels are Kohn–Sham eigenvalues above that method's valence band, aligned by the far atoms with no charge correction. They're among the ten bands on either side of the last filled one, less those that spread over the cell. Without spin or spin–orbit coupling each holds two electrons. HSE06's solid reservoirs have r²SCAN+rVV10's cells, which are scaled to its own minimum unless they hold layers, chains or molecules. In a limit that is rich in one of the host's elements, the monolayer sets the other's, and no further compound is considered. A method in which the monolayer is unstable against its elements has no such limits. Heights count from the bent sheet, and nearest atoms are in Å from the defect's middle, with z along the normal. Moments are Hirshfeld's. A small v is a vacancy.", "notes": ["At the charge +2, r²SCAN+rVV10 didn't hold a further hole at the defect.", "At the charge +1, r²SCAN+rVV10 didn't hold a further hole at the defect.", "At the charge -2, r²SCAN+rVV10 didn't hold a further electron at the defect."], "host_values": {"lattice_constants_Å": {"HSE06": [2.889], "r²SCAN+rVV10": [2.892], "rev-vdW-DF2": [2.907]}, "bonds_in_HSE06_Å": {"Si–N": [1.73, 1.74], "W–N": [2.08]}, "band_gap_eV": {"HSE06": 2.64, "screened hybrid": 3.26, "r²SCAN+rVV10": 2.24, "rev-vdW-DF2": 2.08, "r²SCAN+rVV10 with spin–orbit coupling": 2.23, "G₀W₀ from r²SCAN, on HSE06's structure": 3.07}, "valence_band_from_the_vacuum_eV": {"HSE06": -5.48, "screened hybrid": -5.79, "r²SCAN+rVV10": -5.22, "rev-vdW-DF2": -5.35, "r²SCAN+rVV10 with spin–orbit coupling": -5.22}, "static_screening_length_in_r²SCAN+rVV10_Å": 46.8, "formation_energy_eV_per_formula_unit": {"HSE06": -7.08, "r²SCAN+rVV10": -7.95, "rev-vdW-DF2": -7.24}}, "formation_energy_when_neutral_eV": {"caution": "Some of these results are doubtful; see the notes after them.", "from diamond-structure Si and N₂ gas": {"HSE06": 5.4, "r²SCAN+rVV10": 5.39, "rev-vdW-DF2": 4.79}, "notes_on_the_results": {"caution": ["A carrier spreads over the cell, so this value depends on the cell's size. In r²SCAN+rVV10 it moves by +0.14 eV from Γ to the zone's boundary."]}}, "charge_with_the_Fermi_level_at_mid_gap": {"HSE06": "-1", "screened hybrid": "-1", "r²SCAN+rVV10": "-1", "rev-vdW-DF2": "-1"}, "charges_stable_within_the_gap": {"HSE06": [0, -1], "screened hybrid": [0, -1]}, "charge_transition_levels": [{"transition": "(0/-1)", "caution": "Some of these results are doubtful; see the notes after them.", "from_the_vacuum_eV": {"HSE06": -5.04, "screened hybrid": -4.99, "r²SCAN+rVV10": -4.84, "rev-vdW-DF2": -4.97, "r²SCAN+rVV10 with spin–orbit coupling": -4.84}, "above_the_valence_band_eV": {"HSE06": 0.45, "screened hybrid": 0.8, "r²SCAN+rVV10": 0.38, "rev-vdW-DF2": 0.38, "r²SCAN+rVV10 with spin–orbit coupling": 0.38}, "below_the_conduction_band_eV": {"HSE06": 2.19, "screened hybrid": 2.46, "r²SCAN+rVV10": 1.86, "rev-vdW-DF2": 1.7, "r²SCAN+rVV10 with spin–orbit coupling": 1.85}, "notes_on_the_results": {"caution": ["A carrier spreads over the cell, so this is a shallow, band-like level whose depth is mostly set by the cell's size, above all in the screened hybrid. In r²SCAN+rVV10 it moves by -0.15 eV from Γ to the zone's boundary."]}}], "agreement_of_the_methods": "HSE06, r²SCAN+rVV10 and rev-vdW-DF2 agree on the sign of the formation energy from the elements, and span 0.61 eV, or 11% of the largest. HSE06, screened hybrid, r²SCAN+rVV10 and rev-vdW-DF2 agree on its charge at mid-gap. From the vacuum, the 4 functionals' (0/-1) levels span 0.20 eV, or 8% of HSE06's gap.", "states": [{"charge": 0, "method": "HSE06", "net_spin_μB": 1, "structure": "One Si lies 1.08 Å outwards from a site of N, with 3 Si at 2.25 Å.", "Bader_charges_e": ["Si +0.87"], "holes_spread_over_the_cell": 1, "one_electron_levels_in_the_gap_eV": {"HSE06": [], "r²SCAN+rVV10 with spin–orbit coupling": []}, "nearest_atoms": ["Si 0.00 0.00 4.59", "Si 1.47 0.85 3.11", "Si -1.47 0.85 3.11", "Si 0.00 -1.69 3.11", "N -1.44 0.83 1.32", "N 0.00 -1.67 1.31", "N 1.44 0.83 1.31", "N 1.48 2.58 3.47", "N -1.49 -2.57 3.47", "N -1.48 2.58 3.47", "N 2.98 -0.01 3.47", "N 1.49 -2.58 3.47", "N -2.98 -0.01 3.48"]}, {"charge": -1, "method": "HSE06", "net_spin_μB": 0, "structure": "One Si lies 1.07 Å outwards from a site of N, with 3 Si at 2.25 Å.", "Bader_charges_e": ["Si +0.83"], "one_electron_levels_in_the_gap_eV": {"HSE06": [], "r²SCAN+rVV10 with spin–orbit coupling": []}, "charge_correction_eV": 1.17, "nearest_atoms": ["Si 0.00 0.00 4.58", "Si -1.47 0.85 3.11", "Si 0.00 -1.70 3.11", "Si 1.47 0.85 3.11", "N -1.44 0.83 1.32", "N 1.44 0.83 1.32", "N 0.00 -1.67 1.32", "N 1.48 2.58 3.48", "N -1.49 -2.58 3.48", "N -1.48 2.58 3.48", "N 2.98 -0.01 3.48", "N 1.50 -2.58 3.48", "N -2.98 -0.01 3.48"]}], "run_times": ["r²SCAN+rVV10 single point in our DFT code (112 atoms): 21 s on 4 vCPUs (AMD EPYC).", "r²SCAN+rVV10 rough relaxations of the search, up to eight in turn, in our DFT code, 13 runs (112 atoms): 32 to 20,191 s each on 4 vCPUs (AMD EPYC, Intel Xeon).", "relaxations with a learned potential, and not DFT (112 atoms): 12 s on one shared H100.", "relaxations with the learned potential PET-MAD, and not DFT (112 atoms): 175 s on 16 vCPUs (Intel Xeon).", "r²SCAN+rVV10 single point in our DFT code, 4 runs (252 atoms): 49 to 178 s each on 16 vCPUs (AMD EPYC, Intel Xeon).", "r²SCAN+rVV10 relaxation in our DFT code, 6 runs (252 atoms): 62 to 6,810 s each on 16 vCPUs (AMD EPYC, Intel Xeon).", "HSE06 single point in our DFT code (252 atoms): 15 s on one H200.", "HSE06 relaxation in our DFT code, 2 runs (252 atoms): 13 to 18 s each on one H200.", "HSE06 search for a lower electronic state in our DFT code, 2 runs (252 atoms): 49 to 63 s each on one H200.", "r²SCAN+rVV10 search for a lower electronic state in our DFT code, 2 runs (252 atoms): 247 to 531 s each on 16 vCPUs (AMD EPYC).", "screened hybrid single point in our DFT code (252 atoms): 31 s on one H200.", "screened hybrid single point with a search for a lower electronic state in our DFT code, in which at least one calculation stopped for want of memory (252 atoms): 2,877 s on 16 vCPUs (Intel Xeon).", "screened hybrid single point with a search for a lower electronic state in our DFT code (252 atoms): 3,343 s on 60 vCPUs (Intel Xeon).", "rev-vdW-DF2 single point in our DFT code (252 atoms): 57 s on 16 vCPUs (AMD EPYC).", "rev-vdW-DF2 relaxation with a search for a lower electronic state in our DFT code, 2 runs (252 atoms): 259 to 430 s each on 16 vCPUs (AMD EPYC, Intel Xeon 6975P-C).", "r²SCAN+rVV10 spin–orbit single point in our DFT code (252 atoms): 18 s on one H200.", "r²SCAN+rVV10 spin–orbit single point with a search for a lower electronic state in our DFT code, 2 runs (252 atoms): 691 to 797 s each on 32 vCPUs (AMD EPYC, Intel Xeon).", "screened hybrid single point with a search for a lower electronic state in our DFT code (252 atoms): 2,529 s on 16 vCPUs (AMD EPYC)."]}